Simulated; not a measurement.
{"formula": "Co2SiO4", "space_group": "Pnma", "property": "relaxed structure and ground state", "method": {"name": "B3LYP", "program": "dft", "in_general": "The crystal is relaxed with density functional theory in a plane-wave PAW code, using B3LYP, a hybrid functional that was fitted to molecules, with a fifth of exact exchange, with spin. DFT starts from a learned potential's guess (PET-MAD or PET-OMat) where that lies near the starting structure, and from the starting structure too where the guess goes far. A few collinear magnetic orders are tried wherever a moment survives, and the relaxation keeps the starting symmetry unless such an order lowers it. All this is at 0 K, for perfectly ordered crystals, without zero-point energy, spin–orbit coupling, a Hubbard U or long-range dispersion forces. Here r²SCAN relaxes each crystal first and searches its magnetic orders. B3LYP then relaxes it again on a coarser k-mesh, and its energy is corrected to the usual mesh by the change that r²SCAN shows between the two. In HSE06, where we tested it, that leaves an error of about 2 meV per atom in an insulator, and up to 20 in a metal. Where both functionals give a crystal no moments and a gap of over 0.15 eV, and r²SCAN shows that the coarser mesh displaces its structure, that is corrected in the same way.", "caveats": ["The hcp Co that was compared keeps the crystal's symmetry. In our tests in HSE06, a state of its d orbitals with lower symmetry lay up to 0.11 eV per atom below that, though still above fcc Co."]}, "notes": ["The hcp Co that was compared keeps the crystal's symmetry. In our tests in HSE06, a state of its d orbitals with lower symmetry lay up to 0.11 eV per atom below that, though still above fcc Co."], "values": {"volume_Å3_per_atom": 10.86, "density_g_per_cm3": 4.59, "formation_energy_eV_per_atom": -2.153, "band_gap_eV": 3.92, "least_direct_gap_eV": 4.05, "magnetic_order": "ferrimagnetic", "net_spin_moment_μB_per_formula_unit": 1.5, "largest_atomic_spin_moment_μB": 2.62}, "structure": {"cell": {"a": 10.402, "b": 6.066, "c": 4.818}, "sites": [["Co", "4a", 0, 0, 0], ["Co", "4c", 0.2229, 0.25, 0.4925], ["Si", "4c", 0.4053, 0.25, 0.9281], ["O", "4c", 0.0505, 0.25, 0.7144], ["O", "4c", 0.4077, 0.25, 0.2656], ["O", "8d", 0.1628, 0.5348, 0.283]], "relaxed_in": "B3LYP", "starting_structure": "a measured one from the Crystallography Open Database", "before_relaxation": {"space_group": "Pnma", "cell": {"a": 10.3, "b": 6.003, "c": 4.782}, "sites": [["Co", "4a", 0, 0, 0], ["Co", "4c", 0.2235, 0.25, 0.4914], ["Si", "4c", 0.4051, 0.25, 0.9282], ["O", "4c", 0.0513, 0.25, 0.7156], ["O", "4c", 0.408, 0.25, 0.2671], ["O", "8d", 0.1642, 0.5336, 0.2817]]}}, "measured": ["Measured at 300 K: a = 10.300 Å, b = 6.003 Å and c = 4.782 Å (Sazonov et al., Acta Crystallographica B, 2008; COD 2104226). The relaxed volume is 2.8% larger. In the measured cell, the relaxed fractional coordinates put every atom within 0.02 Å of its measured place."], "notes_on_the_results": {"notes": ["Relaxed Co₂SiO₄: space group Pnma, 28 atoms in the primitive cell, 10.86 Å³ per atom, 4.59 g/cm³", "Neighbours: Co1 has 6 O (2 at 2.11, 2 at 2.12 and 2 at 2.18 Å) [CoO₆ octahedron, angles 74 to 106°]. Co2 has 6 O at 2.09 to 2.25 Å [CoO₆ octahedron, angles 71 to 111°]. Si has 4 O (1 at 1.63, 2 at 1.64 and 1 at 1.66 Å) [SiO₄ tetrahedron, angles 103 to 116°]. O1 has 1 Si at 1.66 Å and 3 Co (1 at 2.09 and 2 at 2.11 Å). O2 has 1 Si at 1.63 Å and 3 Co (2 at 2.12 and 1 at 2.21 Å). O3 has 1 Si at 1.64 Å and 3 Co (1 at 2.10, 1 at 2.18 and 1 at 2.25 Å). The shortest Co–Si distance is 2.74 Å, Co–Co 3.03 Å and Si–Si 3.68 Å.", "Formation energy: −2.153 eV per atom, from ferromagnetic fcc Co (space group Fm-3m; B3LYP puts this form 191 meV per atom lower than hcp Co), Si (space group Fd-3m) and O₂ molecules.", "Magnetism: ferrimagnetic, with a net moment of 1.50 μB per formula unit (μ₀M = 0.230 T). Spins are opposed in half of the Co1–Co1 pairs at 3.03 Å and in 1/4 of the Co1–Co2 pairs at 3.26 Å. The moments within atomic spheres, whose radii are about 0.4 of each atom's shortest bond and so grow with it, are Co1 2.61 and −2.61; Co2 ±2.62; O1 0.04; O2 0.10 and −0.03; O3 0.04 and −0.03 μB. r²SCAN searched the magnetic orders from 39 collinear starts, and its best with opposed spins was then relaxed in B3LYP, as were parallel spins. In B3LYP it lies 7.4 meV per Co below them. In r²SCAN itself, the best order with opposed spins lies 10.0 meV per Co below parallel spins.", "This order strains the crystal by up to 0.3% and shifts atoms by up to 0.01 Å, which is averaged out in the structure above. Before that averaging, Co2 has 6 O at 2.08 to 2.27 Å.", "r²SCAN had relaxed the crystal to 10.44 Å³ per atom.", "Band gap (B3LYP): 3.92 eV, from the top of the valence bands at Γ in the majority spin to the bottom of the conduction bands at Γ in the other. The least direct gap within one spin is 4.05 eV, at Γ. On this structure r²SCAN's gap is 1.31 eV, from the zone-boundary point k = (0, 0.5, 0) to Γ, and its least direct gap within one spin is 1.39 eV. Here k is in the reciprocal axes of the conventional cell."]}, "run_times": {"this_calculation": ["The learned potential PET-OMat, first guess at the structure, which DFT may not use (28 atoms): 12 s on 4 vCPUs (Intel Xeon).", "r²SCAN single point, 22 runs (28 atoms): from 16 s (24 k-points, light settings) to 62 s (24 k-points, spin-polarised, light settings) on 4 vCPUs, summing to 13 min.", "r²SCAN single point, 28 runs (spin-polarised): from 7 s (28 atoms, 24 k-points, light settings) to 92 s (56 atoms, 72 k-points) on 16 vCPUs, summing to 9.9 min.", "r²SCAN relaxation, 11 runs (spin-polarised): from 19 s (28 atoms, 64 k-points, 2 steps) to 2.4 min (28 atoms, 144 k-points, 2 steps) on 16 vCPUs, summing to 8.4 min.", "r²SCAN single point, 3 runs (28 atoms, 24 k-points, spin-polarised, light settings): 1.9 to 5.9 min each on 4 vCPUs (Intel Xeon), summing to 10 min.", "B3LYP single point, 2 runs (28 atoms, 16 k-points, spin-polarised): 90 s to 1.8 min each on 16 vCPUs (Intel Xeon).", "PBEsol+U single point, 4 runs (28 atoms, spin-polarised): from 13 s (8 k-points) to 27 s (12 k-points) on 4 vCPUs, summing to 81 s.", "PBEsol+U search for the lowest filling of the orbitals, 2 runs (28 atoms, spin-polarised, light settings): 3.7 min (12 k-points) and 6.8 min (8 k-points) on 4 vCPUs (AMD EPYC).", "B3LYP single point, 2 runs (28 atoms, 16 k-points, spin-polarised): 4.7 to 7.2 min each on 16 vCPUs (AMD EPYC).", "B3LYP relaxation, 2 runs (28 atoms, 16 k-points, spin-polarised, 6 steps): 3.0 to 4.9 min each on 16 vCPUs.", "r²SCAN single point with band energies, 2 runs (28 atoms, 120 k-points, spin-polarised): 63 s (bands at 141 k-points) and 87 s (bands at 31 k-points) on 16 vCPUs.", "B3LYP single point with band energies (28 atoms, 24 k-points, bands at 3 k-points, spin-polarised): 1.9 min on 16 vCPUs (AMD EPYC).", "Together these used 15 vCPU-hours."]}}